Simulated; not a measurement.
{"formula": "Sr3ScHf2As6", "space_group": "C2/m", "property": "electric field gradients and quadrupole couplings", "method": {"name": "r²SCAN+rVV10", "program": "dft", "known_error": "In our tests on 74 crystals, 83 quadrupole couplings of various elements lay typically 10% from the measured ones, and within 25% four times in five, though small ones can be far off."}, "notes": ["The gradients are for atoms at rest. Vzz is the tensor's principal value of largest size. A coupling is the size of eQVzz/h, for the isotope's tabulated quadrupole moment Q (Stone, IAEA, INDC(NDS)-0833, 2021). A site's number counts its element's sites in the structure's order.", "Spin–orbit coupling is left out, which can move the gradients at and beside Hf. In our tests it moved some heavy elements' by next to nothing, and Bi's in Bi₂Se₃ by over half."], "caution": "Some of these results are doubtful; see the notes after them.", "structure": {"cell": {"a": 6.972, "b": 12.072, "c": 7.387, "beta": 108.33}, "sites": [["Sr", "2a", 0, 0, 0], ["Sr", "4g", 0, 0.3346, 0], ["Sc", "2d", 0, 0.5, 0.5], ["Hf", "4h", 0, 0.167, 0.5], ["As", "4i", 0.2324, 0, 0.7096], ["As", "8j", 0.2389, 0.3313, 0.7102]], "relaxed_in": "r²SCAN+rVV10", "starting_structure": "a calculated one from the Alexandria database"}, "values": {"sites": {"Sr1": {"Vzz_1e21_V_per_m2": -1.69, "asymmetry": 0.58, "isotope": "87Sr", "quadrupole_coupling_size_MHz": 12.4, "highest_NQR_line_MHz": 2.02}, "Sr2": {"Vzz_1e21_V_per_m2": -1.47, "asymmetry": 0.45, "isotope": "87Sr", "quadrupole_coupling_size_MHz": 10.9, "highest_NQR_line_MHz": 1.78}, "Sc": {"Vzz_1e21_V_per_m2": -0.53, "asymmetry": 0.03, "isotope": "45Sc", "quadrupole_coupling_size_MHz": 2.83, "highest_NQR_line_MHz": 0.606}, "Hf": {"Vzz_1e21_V_per_m2": -2.53, "asymmetry": 0.02, "isotope": "177Hf", "quadrupole_coupling_size_MHz": 206, "highest_NQR_line_MHz": 44.2}, "As1": {"Vzz_1e21_V_per_m2": -1.55, "asymmetry": 0.14, "Vzz_axis": "at 59° to its shortest bond (to Hf)", "isotope": "75As", "quadrupole_coupling_size_MHz": 11.6, "highest_NQR_line_MHz": 5.84}, "As2": {"Vzz_1e21_V_per_m2": -1.64, "asymmetry": 0.14, "Vzz_axis": "at 57° to its shortest bond (to Hf)", "isotope": "75As", "quadrupole_coupling_size_MHz": 12.3, "highest_NQR_line_MHz": 6.19}}}, "ground_state": {"method": "r²SCAN+rVV10", "program": "dft", "energy_above_hull_meV_per_atom": 27, "magnetic_order": "none"}, "notes_on_the_results": {"notes": ["At As1, a coarser mesh of k-points changes the gradient by 5%.", "By Löwdin's projections, As1's p orbital along the axis of Vzz holds 1.33 electrons, and the two across it 1.32 each on average; As2's p orbital along the axis of Vzz holds 1.33 electrons, and the two across it 1.32 each on average. These counts move charge from anions to cations, so they compare only between sites with like neighbours, and to about 0.03 electron. In our tests an imbalance of under 0.2 electron followed the gradient poorly.", "At Sr1, Sr2, Sc and Hf, a coarser mesh of k-points may change the gradient by up to a quarter, or by 0.04 × 10²¹ V/m² where it is small."]}, "run_times": {"this_property": ["r²SCAN+rVV10 single point with electric field gradients, 2 runs (12 atoms): 22 s (288 k-points) and 37 s (648 k-points) on 16 vCPUs (AMD EPYC).", "r²SCAN+rVV10 single point (12 atoms, 288 k-points): 30 s on 16 vCPUs (AMD EPYC).", "Together these used 24 vCPU-minutes."]}}